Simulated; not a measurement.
{"formula": "Tl6SI4", "space_group": "P4/mnc", "property": "relaxed structure and ground state", "method": {"name": "SCAN", "program": "VASP 6.6.1", "in_general": "The crystal is relaxed with density functional theory in VASP, a plane-wave PAW code, using SCAN, a meta-GGA functional, with spin. DFT starts from a learned potential's guess (PET-MAD or PET-OMat) where that lies near the starting structure, and from the starting structure too where the guess goes far. A few collinear magnetic orders are tried wherever a moment survives, and the relaxation keeps the starting symmetry unless such an order lowers it. All this is at 0 K, for perfectly ordered crystals, without zero-point energy, spin–orbit coupling, a Hubbard U or long-range dispersion forces. VASP gives the energies, forces and stresses, and our own optimiser moves the atoms and the cell, with the stress corrected for the finite cutoff.", "caveats": ["Spin–orbit coupling, which is left out, may narrow this gap. In our tests on 202 insulators with thallium, pooled over methods from PBE and r²SCAN to hybrids and G₀W₀, it took 0.15 eV off the gap in the median, and up to 1.0."]}, "structure": {"cell": {"a": 9.273, "c": 9.716}, "sites": [["Tl", "4e", 0, 0, 0.2969], ["Tl", "8h", 0.1006, 0.3069, 0], ["S", "2a", 0, 0, 0], ["I", "8g", 0.1664, 0.6664, 0.25]], "relaxed_in": "SCAN", "starting_structure": "a measured one from the Crystallography Open Database", "before_relaxation": {"space_group": "P4/mnc", "cell": {"a": 9.176, "c": 9.588}, "sites": [["Tl", "4e", 0, 0, 0.2984], ["Tl", "8h", 0.1076, 0.3101, 0], ["S", "2a", 0, 0, 0], ["I", "8g", 0.1623, 0.6623, 0.25]]}}, "values": {"volume_Å3_per_atom": 37.98, "density_g_per_cm3": 7.02, "formation_energy_eV_per_atom": -0.615, "band_gap_eV": 1.88, "least_direct_gap_eV": 1.88, "magnetic_order": "none"}, "measured": ["Measured at an unlisted temperature: a = 9.176 Å and c = 9.588 Å (Nguyen et al., Chemistry of Materials, 2013; COD 4001792). The relaxed volume is 3.5% larger. In the measured cell, the relaxed fractional coordinates put every atom within 0.08 Å of its measured place."], "notes_on_the_results": {"notes": ["Relaxed Tl₆SI₄: space group P4/mnc, 22 atoms in the primitive cell, 37.98 Å³ per atom, 7.02 g/cm³", "Neighbours: Tl1 has 1 S at 2.88 Å and 4 I at 3.49 Å. Tl2 has 1 S at 2.99 Å, 6 I (2 at 3.48, 2 at 3.50 and 2 at 4.17 Å) and 5 Tl (1 at 4.04, 2 at 4.16 and 2 at 4.24 Å). S has 6 Tl (2 at 2.88 and 4 at 2.99 Å). I has 8 Tl (6 at 3.48 to 3.50 and 2 at 4.17 Å). The shortest Tl–Tl distance is 3.95 Å.", "Formation energy: −0.615 eV per atom, from hcp Tl (space group P6_3/mmc), orthorhombic S₈ (space group Fddd) and solid I₂ (space group Cmce).", "Magnetism: no moments survive from a start with parallel spins.", "Band gap (SCAN): 1.88 eV, direct, at Γ. Spin–orbit coupling, which is left out, may narrow this gap. In our tests on 202 insulators with thallium, pooled over methods from PBE and r²SCAN to hybrids and G₀W₀, it took 0.15 eV off the gap in the median, and up to 1.0."]}, "run_times": {"this_calculation": ["VASP, SCAN single point (22 atoms, 8 k-points, spin-polarised, light settings): 15 min on 4 vCPUs (AMD EPYC).", "The learned potential PET-OMat, finite-difference Hessian to precondition DFT's relaxation, 2 runs (22 atoms): 11 to 12 s each on 4 vCPUs (AMD EPYC).", "VASP, SCAN relaxation, 2 runs (22 atoms): 15 min (36 k-points, 3 steps) and 19 min (8 k-points, 7 steps) on 16 vCPUs (AMD EPYC).", "VASP, SCAN single point with band energies (22 atoms, 3×3×3 k-mesh, bands at 57 k-points): 14 min on 16 vCPUs (AMD EPYC).", "Together these used 14 vCPU-hours."]}}